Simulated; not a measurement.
{"formula": "Mg3Ir5B2", "space_group": "P4/mbm", "property": "plasma frequency and Fermi velocity", "method": {"name": "r²SCAN", "program": "The DFT code and BoltzTraP2 26.3.1", "known_error": "In our tests on 28 metals, its plasma frequencies missed the measured ones by 13% in the median and were mostly too high, most of all in the magnets Fe and FeSn, at 1.7 and 2.6 times the measured."}, "notes": ["BoltzTraP2 interpolated the bands from 1380 irreducible k-points. The sums over the Fermi surface are at 300 K, without spin–orbit coupling. The plasma frequency is Drude's, unscreened. All electrons are taken to have one mean free path λ, which isn't calculated. Correlations that make electrons heavier are left out."], "structure": {"cell": {"a": 9.475, "c": 2.937}, "sites": [["Mg", "2a", 0, 0, 0], ["Mg", "4g", 0.1775, 0.6775, 0], ["Ir", "2c", 0, 0.5, 0.5], ["Ir", "8j", 0.071, 0.2188, 0.5], ["B", "4g", 0.3744, 0.8744, 0]], "relaxed_in": "r²SCAN", "starting_structure": "a calculated one from the Alexandria database"}, "values": {"plasma_frequency_eV": 5.29, "rms_fermi_velocity_1e5_m_per_s": 7.07, "resistivity_times_mean_free_path_1e-16_ohm_m2": 13.3, "lowest_plasma_frequency_eV": 3.61, "highest_plasma_frequency_eV": 7.62, "resistivity_times_mean_free_path_along_best_axis_1e-16_ohm_m2": 6.87, "resistivity_times_mean_free_path_along_worst_axis_1e-16_ohm_m2": 25.1}, "ground_state": {"method": "r²SCAN", "program": "dft", "energy_above_hull_meV_per_atom": 12, "magnetic_order": "none"}, "notes_on_the_results": {"notes": ["The plasma frequency is 3.61 eV in the ab plane and 7.62 along c, with a root mean square of 5.29. On their own k-mesh, these sums have 0.28 states per eV and atom at the Fermi level.", "The resistivity times λ is 25.1 × 10⁻¹⁶ Ω m² in the ab plane and 6.87 along c, with a harmonic mean of 13.3.", "The remaining notes are on the crystal's structure and ground state.", "Spin–orbit coupling takes the ground state's density of states at the Fermi level from 0.29 to 0.38 per eV per atom."]}, "run_times": {"this_property": ["r²SCAN single point with band energies, 10 runs (20 atoms, 162 k-points): from 11 s (bands at 45 k-points) to 56 s (bands at 690 k-points) on 16 vCPUs, summing to 5.9 min.", "BoltzTraP2, band interpolation and Boltzmann transport, 5 runs (20 atoms): from 4 s (12 bands, 45 irreducible k-points) to 21 s (13 bands, 1,380 irreducible k-points) on 4 vCPUs (AMD EPYC), summing to 51 s.", "Together these used 98 vCPU-minutes."]}}